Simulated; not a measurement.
{"formula": "C16H10N4", "space_group": "P2_1/c", "property": "relaxed structure and formation energy", "method": {"name": "r²SCAN+rVV10", "program": "dft", "known_error": "On molecular and organic crystals with hydrogen in our tests, none with a Hubbard U, it put 14 formation energies 0.1 eV per atom below their measured enthalpies, and made volumes 5% too small, on average. Its competing phases and elements may have used any of our builds. Put on one zero, their energies agreed within 0.13 meV per atom in nine of ten, but about one magnetic run in fifty ended in another state."}, "notes": ["The hull is built from a list of measured and predicted phases of these elements, in the same method. Most of those were relaxed by a learned potential and then loosely by DFT, which in a few left the potential's cell as it was.", "The formation energy leaves out zero-point energy, which matters with so much hydrogen.", "The cohesive energy is relative to free atoms, and not to free molecules.", "An organic compound can lie far above the hull and still keep, since its bonds change only over high barriers.", "The groups are judged by their atoms' distances, and leave out bonds to metals.", "A label such as C1 counts that element's sites, in the structure's order.", "The formation energy is relative to graphite, H₂ molecules and N₂ molecules.", "Our list of phases has no other structure of this formula, so none was compared.", "In a crystal of molecules, the gap in r²SCAN+rVV10 was typically 35 to 45% narrower than by G₀W₀ in our tests."], "values": {"formation_energy_eV_per_atom": 0.059, "energy_above_hull_meV_per_atom": 224, "cohesive_energy_eV_per_atom": 5.47, "band_gap_eV": 2.18, "gap_is_direct": false, "least_direct_gap_eV": 2.19, "density_g_per_cm3": 1.54, "volume_Å3_per_atom": 9.29, "magnetic_order": "none", "covalent_groups_of_non_metals_per_formula_unit": {"C16H10N4": 1}, "dimensions_of_bonding": 0, "is_polar": false, "nearest_neighbours_Å": {"C–H": 1.08, "C–N": 1.31}, "neighbours": {"C1, C2 and C5": "1 N at 1.32 to 1.36 Å and 2 C at 1.41 to 1.47 Å", "C3": "1 H at 1.08 Å, 1 N at 1.31 Å and 1 C at 1.42 Å (N–C–C 123°)", "C4, C6, C7 and C8": "1 H at 1.08 to 1.09 Å and 2 C at 1.37 to 1.41 Å (C–C–C 120 to 121°)", "H1, H2, H3, H4 and H5": "1 C at 1.08 to 1.09 Å", "N1 and N2": "2 C at 1.31 to 1.36 Å (117° apart)"}, "lowest_mixture_of_other_formulas": [{"formula": "C", "share_of_atoms": 0.517}, {"formula": "NH3", "space_group": "P2_13", "share_of_atoms": 0.4, "formation_energy_eV_per_atom": -0.365, "structure_is_from": "the Materials Project"}, {"formula": "C3H6N6", "space_group": "P2_1/c", "share_of_atoms": 0.083, "formation_energy_eV_per_atom": -0.23}], "energy_above_that_mixture_meV_per_atom": 224}, "structure": {"cell": {"a": 5.671, "b": 5.318, "c": 19.286, "beta": 106.53}, "sites": [["C", "4e", 0.0191, 0.094, 0.0291], ["C", "4e", 0.0816, 0.0803, 0.6396], ["C", "4e", 0.1368, 0.5959, 0.4247], ["C", "4e", 0.1253, 0.5928, 0.1971], ["C", "4e", 0.2327, 0.0746, 0.5916], ["C", "4e", 0.3098, 0.7323, 0.7059], ["C", "4e", 0.4188, 0.6094, 0.1015], ["C", "4e", 0.4552, 0.7217, 0.6575], ["H", "4e", 0.0126, 0.5845, 0.2339], ["H", "4e", 0.2884, 0.0359, 0.9349], ["H", "4e", 0.3453, 0.6018, 0.7509], ["H", "4e", 0.4033, 0.0786, 0.8346], ["H", "4e", 0.4708, 0.1111, 0.4361], ["N", "4e", 0.1057, 0.7513, 0.3703], ["N", "4e", 0.1994, 0.2419, 0.5368]], "relaxed_in": "r²SCAN+rVV10", "before_relaxation": {"source": "a measured one from the Crystallography Open Database", "space_group": "P2_1/c", "cell": {"a": 5.779, "b": 5.35, "c": 19.628, "beta": 105.65}, "sites": [["C", "4e", 0.0199, 0.0915, 0.0292], ["C", "4e", 0.0849, 0.0903, 0.6393], ["C", "4e", 0.1282, 0.5887, 0.4236], ["C", "4e", 0.129, 0.5793, 0.1964], ["C", "4e", 0.23, 0.0812, 0.5914], ["C", "4e", 0.308, 0.748, 0.7049], ["C", "4e", 0.4122, 0.601, 0.1012], ["C", "4e", 0.4497, 0.7359, 0.6566], ["H", "4e", 0.0337, 0.5732, 0.2289], ["H", "4e", 0.2556, 0.0292, 0.9317], ["H", "4e", 0.3375, 0.6349, 0.7436], ["H", "4e", 0.4275, 0.1131, 0.8372], ["H", "4e", 0.4909, 0.1103, 0.4308], ["N", "4e", 0.0982, 0.7403, 0.3693], ["N", "4e", 0.1954, 0.2452, 0.536]]}}, "measured": ["Measured at 163 K: a = 5.779 Å, b = 5.350 Å, c = 19.628 Å and β = 105.65° (Fitchett et al., Organic & biomolecular chemistry, 2005; COD 7150048). The relaxed volume is 4.6% smaller. In the measured cell, the relaxed fractional coordinates put every atom but H within 0.09 Å of its measured place, and every H within 0.23 Å. A measured place of H is often rough, above all where it was found with X-rays, which hardly see H and put it too near the atom that it is bonded to."], "notes_on_the_results": {"notes": ["DFT reaches this structure both by itself and after a learned potential has taken the relaxation's first steps. No distortion of lower symmetry was looked for, except any that an order of spins or orbitals brings, so the crystal may be unstable against one.", "The strongest bonds, judged by their lengths, form separate C₁₆H₁₀N₄ groups, and the shortest contact between those is H–H at 2.14 Å. Between atoms other than H it is C–N at 3.22 Å.", "No moments survive from a start with parallel spins.", "The band gap is indirect, from a point near k = (0, 0.25, 0) to a point near k = (0, 0.44, 0). At their nearest, the two edges' k-points lie 0.22 Å⁻¹ apart. The least direct gap lies at a point near k = (0.01, 0.4, −0.05). Here k is in the reciprocal axes of the conventional cell."]}, "run_times": {"relaxation_and_ground_state": ["The learned potential PET-MAD, first guess at the structure, which DFT may not use (60 atoms): 19 s on 4 vCPUs (Intel Xeon).", "r²SCAN+rVV10 single point, 2 runs (60 atoms, spin-polarised): 12 s (18 k-points) and 21 s (16 k-points) on 16 vCPUs (Intel Xeon).", "r²SCAN+rVV10 relaxation, 5 runs (60 atoms): from 14 s (18 k-points, 2 steps) to 31 s (16 k-points, 14 steps) on 16 vCPUs (Intel Xeon), summing to 1.8 min.", "r²SCAN+rVV10 single point with band energies, 3 runs (60 atoms, 18 k-points): from 14 s (bands at 23 k-points) to 18 s (bands at 53 k-points) on 16 vCPUs (Intel Xeon), summing to 49 s.", "Together these used 52 vCPU-minutes."]}}